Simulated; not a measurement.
{"formula": "TbDyO2Se", "space_group": "P3m1", "property": "relaxed structure and formation energy", "method": {"name": "r²SCAN", "program": "our DFT code", "known_error": "On compounds of trivalent lanthanides with 4f in the core in our tests, it missed measured volumes by 1.5% and five formation enthalpies by 0.1 eV per atom on average. Its competing phases and elements may have used any of our builds. Put on one zero, their energies agreed within 0.13 meV per atom in nine of ten, but about one magnetic run in fifty ended in another state."}, "notes": ["A learned potential took the relaxation's first steps, and DFT finished it. No distortion of lower symmetry was looked for, except any that an order of spins or orbitals brings, so the crystal may be unstable against one.", "The hull is built from a list of measured and predicted phases of these elements, in the same method. Most of those were relaxed by a learned potential and then loosely by DFT, which in a few left the potential's cell as it was.", "A label such as O1 counts that element's sites, in the structure's order.", "Our list of phases has no other structure of this formula, so none was compared.", "Tb and Dy are calculated as trivalent, with their 4f electrons held in the core, so those moments and levels are left out. Their PAW files are pslibrary's, regenerated with an added f projector that was set by agreement with VASP.", "Holding 4f in the core leaves false steps in formation energy from one lanthanide to the next. In our tests against measurement, and relative to La₂O₃, the sesquioxides in plain r²SCAN are bound too weakly by 0.4 eV for each Pr, 0.25 for Nd and 0.1 for Sm, and too strongly by up to 0.1 for Tb to Er and 0.2 for Tm. Gd's and Lu's, with 4f in the valence, are 0.15 and 0.2 too weak on that scale. The steps are smaller in alloys. The energy above the hull mostly cancels these steps. A frozen 4f shell overstates the lanthanides' contraction. In our r²SCAN tests against measured cells, insulators' volumes were typically 2% too large with Pr or Nd and 1 to 2% too small with Dy to Tm, against 0.5% too large with Y, La or Lu. Tb's filled 4f level can really lie above the anions' bands, and narrow the gap greatly. Tb₂O₃'s measured optical gap is 3.8 eV (quoted by Gillen et al., arXiv:1208.0503), while in our test HSE06 gave 5.1 with Tb's 4f shell frozen.", "The gap in r²SCAN is usually too narrow, unless a real 4f level lies inside it."], "values": {"formation_energy_eV_per_atom": -3.453, "energy_above_hull_meV_per_atom": 0, "band_gap_eV": 2.52, "gap_is_direct": false, "least_direct_gap_eV": 2.84, "density_g_per_cm3": 8.28, "volume_Å3_per_atom": 17.35, "magnetic_order_without_4f_moments": "none", "dimensions_of_bonding": 3, "is_polar": true, "nearest_neighbours_Å": {"Dy–O": 2.27, "Tb–O": 2.28, "Dy–Se": 2.97}, "neighbours": {"Tb": "4 O (1 at 2.28 and 3 at 2.29 Å) and 3 Se at 2.97 Å", "Dy": "4 O (1 at 2.27 and 3 at 2.28 Å) and 3 Se at 2.97 Å", "O1": "1 Tb at 2.28 Å and 3 Dy at 2.28 Å", "O2": "1 Dy at 2.27 Å and 3 Tb at 2.29 Å", "Se": "3 Dy at 2.97 Å and 3 Tb at 2.97 Å"}, "shortest_distances_of_other_pairs_Å": {"Tb–Dy": 3.61, "Tb–Tb": 3.84, "Dy–Dy": 3.84}, "lowest_mixture_of_other_formulas": [{"formula": "Dy2O2Se", "space_group": "P-3m1", "share_of_atoms": 0.5, "formation_energy_eV_per_atom": -3.463, "structure_is_from": "the Materials Project"}, {"formula": "Tb2O2Se", "space_group": "P-3m1", "share_of_atoms": 0.5, "formation_energy_eV_per_atom": -3.445, "structure_is_from": "the Materials Project"}], "energy_above_that_mixture_meV_per_atom": 0}, "structure": {"cell": {"a": 3.837, "c": 6.805}, "sites": [["Tb", "1a", 0, 0, 0], ["Dy", "1b", "1/3", "2/3", 0.4181], ["O", "1a", 0, 0, 0.3357], ["O", "1b", "1/3", "2/3", 0.0852], ["Se", "1c", "2/3", "1/3", 0.7082]], "relaxed_in": "r²SCAN", "before_relaxation": {"source": "a calculated one from the Open Quantum Materials Database", "space_group": "P3m1", "cell": {"a": 3.833, "c": 6.777}, "sites": [["Tb", "1a", 0, 0, 0], ["Dy", "1b", "1/3", "2/3", 0.4204], ["O", "1a", 0, 0, 0.3378], ["O", "1b", "1/3", "2/3", 0.085], ["Se", "1c", "2/3", "1/3", 0.7093]]}}, "notes_on_the_results": {"notes": ["Through its 4 O and 3 Se, Tb shares edges with 6 Tb and 6 Dy, and corners with 3 Dy. Through its 4 O and 3 Se, Dy shares edges with 6 Tb and 6 Dy, and corners with 3 Tb.", "The formation energy is relative to hcp Tb (taken without spin, though weak 5d moments would lower that metal by about 20 meV per atom in r²SCAN with 4f frozen), hcp Dy (taken without spin, though weak 5d moments would lower that metal by about 20 meV per atom in r²SCAN with 4f frozen), O₂ molecules and trigonal Se.", "No moments survive from a start with parallel spins.", "The band gap is indirect, from A to K. The least direct gap lies at Γ."]}, "run_times": {"relaxation_and_ground_state": ["The learned potential PET-OMat, first guess at the structure, which DFT may not use (5 atoms): 11 s on 4 vCPUs (Intel Xeon).", "Our DFT code, r²SCAN single point, 2 runs (5 atoms): 11 s (144 k-points, spin-polarised) and 15 s (576 k-points) on 4 vCPUs (Intel Xeon).", "Our DFT code, r²SCAN relaxation (5 atoms, 144 k-points, 6 steps): 14 s on 4 vCPUs (Intel Xeon).", "Our DFT code, r²SCAN single point with band energies, 2 runs (5 atoms, 144 k-points): 8 s (bands at 20 k-points) and 19 s (bands at 111 k-points) on 4 vCPUs (Intel Xeon).", "Together these used 5.2 vCPU-minutes."]}}